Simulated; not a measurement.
{"formula": "Sr3BN3", "space_group": "P4/mmm", "property": "point defect", "of": {"defect": "interstitial N"}, "method": {"name": "HSE06 supercell at one k-point, with the atoms held where r²SCAN left them after a search in PBEsol, and corrected for its size", "program": "VASP 6.6.1, with our DFT code for the band gap and the permittivities, and pydefect 0.10.1 for the correction"}, "notes": ["Charges from +1 to −3 were calculated, in a supercell of 56 atoms whose images lie 10.8 Å apart. There, at one mean-value k-point, away from Γ, VASP relaxed 18 defect structures with PBEsol, and then, with r²SCAN, the best at each charge that the defect held. A relaxation stops, often at its first step in the second functional, once it is predicted to gain under 4 meV more in the first or 8 meV in the second, and that gain is counted. One that runs out of steps may have up to 50 meV left. The size correction (after Kumagai and Oba) uses a static permittivity of 17 to 21 by axis.", "Each charge's spin was chosen at a k-point that splits degenerate levels, and in PBEsol unless another came close there, so a higher one may be the true one. Only its likeliest places were calculated, so a lower one may have been missed. Only the nearest neighbours are listed, so longer bonds may be left out."], "caution": "Some of these results are doubtful; see the notes after them.", "values": {"host_band_gap_eV": 1.33, "stable_charges": [1, 0, -1], "transition_levels": [{"charges": "+1/0", "above_valence_band_eV": 0.64, "below_conduction_band_eV": 0.69}, {"charges": "0/-1", "above_valence_band_eV": 0.85, "below_conduction_band_eV": 0.48}]}, "structure": {"cell": {"a": 3.825, "c": 8.395}, "sites": [["Sr", "1a", 0, 0, 0], ["Sr", "2h", 0.5, 0.5, 0.2858], ["B", "1b", 0, 0, 0.5], ["N", "1c", 0.5, 0.5, 0], ["N", "2g", 0, 0, 0.3392]], "relaxed_in": "r²SCAN", "starting_structure": "a calculated one from the Open Quantum Materials Database"}, "ground_state": {"method": "r²SCAN", "program": "our DFT code", "energy_above_hull_meV_per_atom": 0, "magnetic_order": "none"}, "notes_on_the_results": {"notes": ["VASP then ran HSE06 on five of the defect's structures and on the perfect cell, with the atoms held. Those are the states that were stable in r²SCAN or might become so, and the hybrid hasn't tested any other charge. The valence-band top is the perfect cell's highest level, moved by r²SCAN's step from its k-point to the true top, and the gap of 1.3 eV is HSE06's by our DFT code.", "As the Fermi level rises through the gap, the defect's charge goes from +1 to 0, then −1. (+1/0) lies 0.64 eV above the valence-band top and 0.69 eV below the conduction-band bottom. (0/−1) lies 0.85 eV above the valence-band top and 0.48 eV below the conduction-band bottom.", "Counting from the valence-band top, the study from r²SCAN's energies, in the same gap, has (+1/0) at 0.55 eV; (0/−1) at 0.74 eV.", "At a charge of −1, it has 1 N at 1.35 Å. At a charge of 0, with one unpaired electron and 81% of the atoms' spin on two N, it has 1 N at 1.29 Å. At a charge of +1, with two unpaired electrons and 85% of the atoms' spin on two N, it has 1 N at 1.24 Å.", "In r²SCAN another spin lay about as low at a charge of +1. The hybrid wasn't run with that spin, so such a charge may be more stable than it seems here.", "The charge 0 is stable by only 0.10 eV, which is within this method's error, so it may not be stable at all.", "The remaining notes are on the crystal's structure and ground state.", "At its size, the gap in r²SCAN is typically 20 to 40% too narrow, by our tests, and can be under half the real one."], "on_the_method": {"known_error": "This sort of defect wasn't checked systematically, but donors' levels deeper than 0.1 eV were 0.3 eV from measured ones on average, and anion vacancies' 0.5 eV."}}, "run_times": {"this_property": ["Our DFT code, r²SCAN single point (7 atoms, 72 k-points): 6 s on 4 vCPUs (Intel Xeon).", "Our DFT code, HSE06 single point (7 atoms, 128 k-points): 18 s on 16 vCPUs (Intel Xeon).", "Our DFT code, r²SCAN single point with band energies (7 atoms, 144 k-points, bands at 4 k-points): 8 s on 4 vCPUs (Intel Xeon).", "Our DFT code, r²SCAN DFPT Γ-point phonons, permittivity and Born charges with their ground state (7 atoms, 192 k-points, 605-point k-mesh for the density and further k-points of its own for the field's response): 23 s on 16 vCPUs (AMD EPYC).", "pydefect, finite-size charge corrections, 30 runs: 2 to 4 s each on 4 vCPUs, summing to 74 s.", "Its runs, timed or not, include those on the perfect crystal, and the semilocal search for the defect's structures."]}}